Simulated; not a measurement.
{"material": "amorphous SiO₂/largely crystalline HfO₂ with an oxide layer of 50% Ba and 50% W", "family": "dipole layers between amorphous silica and largely crystalline hafnia", "design": {"dopant": "Ba", "codopant": "W", "share": 50}, "added_cations_1e14_per_cm2": {"Ba": 3.63, "W": 3.63}, "method": "Learned potentials made this structure. NEP89 quenched the two films, and PET-MAD relaxed them, and then, with every mass set to 25 u, melted the middle of the stack at 5000 K, held it at 3200 K for 4.5 ps, cooled it to 1400 K in 9 ps and then to 100 K, and relaxed it. r²SCAN at 500 eV (PAW, Γ point, dipole correction) then relaxed it for up to 12 steps, towards 0.12 eV/Å. Atoms tagged 0 stayed where the potentials put them, and those tagged 2 moved as one body. The undoped stacks' and crystalline oxides' values were calculated beforehand in the DFT code, with the same PAW files. A threshold shift is the vacuum step of a blank, which is the same stack with a layer of HfO₂, less this stack's.", "check_against_measurements": "This method missed its check: for six elements, differences between mean shifts were 0.32 V off, where 0.25 was allowed and predicting no change gives 0.44. That supports a large change's direction, and not its size. The other quantities are unchecked. No measured shift was compared for Ba. No measured shift was compared for W.", "limits": "There is no silicon channel, gate metal or fixed charge, and the layer was put at the interface by hand. The potentials have no explicit long-range electrostatics. PET-MAD's energies favour large dipoles more than r²SCAN's do, so it probably exaggerates differences between layers. The slab's free faces can set its gap. The melt's height is fixed by an assumed volume for each oxide, which the added thickness mostly repeats.", "note": "This is one small glass. Its step scatters from glass to glass by 0.6 to 1.2 V, depending on the layer, so only the mean of many is a prediction. A state's shares are as the DFT code divides it among the atoms, and another division would give other shares.", "zero_of_the_shifts": "The blank only adds HfO₂ to HfO₂, which should shift nothing, yet its vacuum step lies 0.26 ± 0.05 V from that of the stack with no layer, for an unknown cause. So the zero of these shifts is unsure by about that much, and those from the blank were mostly more negative than the measured ones.", "threshold_shift_of_all_cells_V": {"mean": -0.804, "standard_error": 0.086, "cells": 128, "mean_from_the_stack_with_no_layer": -0.54}, "r2SCAN": {"vacuum_step_hafnia_less_silica_eV": 2.376, "slab_gap_eV": 1.394, "highest_filled_state_shares": {"Si": 0.0, "O": 0.95, "Hf": 0.05, "W": 0.0, "Ba": 0.0}, "lowest_empty_state_shares": {"Si": 0.36, "O": 0.63, "Hf": 0.0, "W": 0.0, "Ba": 0.0}, "threshold_shift_V": -4.154, "largest_force_left_eV_per_angstrom": 0.086, "dopants": {"Ba": {"effective_coordination_number": 5.86, "oxygen_bond_angstrom": 2.698, "share_of_its_oxygens_on_Si": 0.27, "share_of_its_oxygens_on_Hf": 0.41}, "W": {"effective_coordination_number": 4.12, "oxygen_bond_angstrom": 1.805, "share_of_its_oxygens_on_Si": 0.39, "share_of_its_oxygens_on_Hf": 0.17}}, "Si_O_Si_bridges": 43, "oxygens_on_one_Si": 9, "O_O_bonds": 0}, "structure_from_the_learned_potentials": {"cell_angstrom": [10.5, 10.5, 30.0], "elements": "Si O O Si O O O O O O O O O O Si O O O O Si O Si O Si O O O Si O O Si O Si Si O O O O O Si O O Si Si Si Si Si O O O O O O Si Si O O O Si Si Si Si O O O O O O Si Si O O O O O Hf O O Hf Hf O O O Hf Hf O Hf O Hf O O Hf O O O O O O O O O O Hf Hf O Hf O Hf Hf Hf O O Hf O O O O O O O O Hf O O O O O O Hf O O Hf O Hf Hf O Hf O Hf Hf Hf O O O O W O W O O O Ba O O O O O Ba O W O O W O O Ba O Ba", "tags": "011000001100101101111111010100100110011011101011111001101100001100000110122221121212221222111222221221211121111121112211121121211222111122212122111111111111111111111111", "positions_angstrom": [[5.218, 5.362, 7.848], [0.347, 4.862, 13.152], [8.722, 3.51, 9.126], [4.324, 3.213, 5.959], [1.137, 1.319, 5.775], [6.629, 0.207, 5.978], [0.399, 10.289, 7.929], [4.559, 6.758, 7.289], [2.435, 5.361, 9.028], [3.874, 2.605, 14.622], [2.836, 3.386, 5.318], [2.194, 7.564, 6.505], [0.916, 7.816, 9.573], [7.838, 1.337, 8.095], [1.696, 3.888, 8.963], [8.16, 6.045, 9.683], [4.456, 1.588, 6.088], [9.417, 9.415, 9.914], [6.74, 4.771, 11.543], [9.741, 0.131, 10.998], [5.535, 5.522, 9.404], [4.233, 10.027, 9.271], [5.171, 9.514, 10.451], [6.407, 3.188, 11.622], [0.028, 6.51, 5.357], [7.582, 2.565, 12.524], [10.154, 7.907, 7.51], [6.684, 5.964, 10.475], [5.563, 3.87, 5.083], [4.366, 4.037, 7.382], [2.171, 1.42, 10.825], [4.326, 9.26, 6.137], [7.028, 4.199, 5.785], [9.138, 5.012, 8.934], [7.806, 0.774, 14.474], [3.38, 8.829, 8.501], [7.637, 2.713, 5.993], [6.298, 7.33, 11.177], [4.274, 8.475, 12.721], [1.472, 2.885, 6.054], [4.933, 2.877, 12.136], [6.339, 3.077, 14.713], [5.545, 8.659, 11.798], [0.607, 7.782, 6.187], [1.356, 6.304, 9.92], [0.201, 0.11, 6.308], [7.622, 2.304, 14.117], [1.738, 6.296, 11.471], [0.856, 0.465, 10.883], [5.17, 0.945, 16.45], [2.144, 6.582, 14.069], [1.792, 2.91, 7.645], [9.182, 0.542, 5.997], [1.872, 5.512, 12.952], [7.958, 2.134, 9.462], [9.522, 5.233, 7.406], [6.548, 2.5, 10.143], [3.205, 0.646, 9.862], [10.381, 8.952, 8.742], [7.81, 1.194, 6.493], [5.103, 0.162, 6.53], [3.623, 8.076, 7.076], [0.229, 5.014, 9.576], [8.93, 1.392, 10.481], [5.194, 0.178, 8.137], [0.514, 9.245, 5.473], [6.644, 5.122, 7.08], [0.252, 3.848, 5.581], [9.777, 5.136, 5.819], [3.611, 2.855, 13.081], [1.828, 2.909, 10.205], [8.309, 4.967, 5.097], [0.141, 1.778, 21.032], [5.42, 8.394, 23.092], [5.421, 5.675, 22.908], [1.923, 6.929, 24.489], [1.922, 5.676, 22.908], [5.409, 4.542, 19.33], [8.923, 5.894, 20.77], [5.418, 1.674, 24.481], [7.178, 9.774, 21.284], [3.668, 0.381, 24.846], [3.708, 9.784, 21.186], [7.169, 9.512, 23.378], [0.17, 4.267, 23.395], [1.917, 3.149, 23.099], [3.713, 8.456, 19.315], [7.166, 2.821, 24.915], [8.917, 1.674, 24.483], [8.919, 3.152, 23.102], [8.822, 9.825, 19.232], [3.665, 3.238, 19.535], [7.17, 1.791, 20.944], [7.169, 8.076, 24.911], [1.913, 0.426, 22.894], [8.924, 5.68, 22.914], [8.916, 0.427, 22.895], [1.922, 8.396, 23.091], [2.18, 9.839, 15.328], [0.167, 2.821, 24.917], [5.418, 0.423, 22.893], [3.614, 4.494, 21.209], [3.669, 4.264, 23.388], [1.95, 0.639, 20.726], [0.176, 4.479, 21.247], [5.418, 5.92, 20.772], [3.671, 8.078, 24.91], [1.923, 5.913, 20.763], [7.115, 3.293, 19.524], [0.151, 3.228, 19.638], [7.195, 7.017, 21.186], [1.843, 4.59, 19.195], [5.42, 6.928, 24.49], [1.834, 7.263, 19.214], [3.671, 7.017, 20.87], [3.647, 1.8, 21.008], [7.166, 0.379, 24.85], [3.673, 5.632, 24.862], [0.165, 7.014, 21.041], [8.881, 7.344, 19.281], [1.887, 2.111, 19.231], [3.67, 9.512, 23.374], [7.184, 4.495, 21.222], [8.921, 2.06, 19.131], [7.171, 5.633, 24.868], [9.955, 9.515, 14.882], [8.921, 8.399, 23.1], [0.136, 9.752, 21.194], [8.904, 0.678, 20.757], [5.42, 3.148, 23.096], [0.178, 5.633, 24.871], [1.916, 1.674, 24.482], [5.366, 2.05, 19.249], [5.379, 0.637, 20.737], [7.179, 8.438, 19.758], [8.936, 4.519, 19.278], [0.171, 9.514, 23.376], [0.165, 0.379, 24.851], [8.923, 6.931, 24.496], [0.178, 8.47, 19.566], [7.169, 4.266, 23.393], [1.165, 3.615, 15.578], [3.667, 2.822, 24.911], [0.174, 8.077, 24.91], [5.559, 9.791, 19.207], [5.183, 2.677, 16.234], [5.582, 7.295, 19.258], [0.617, 9.833, 16.209], [9.965, 5.685, 15.849], [3.944, 3.514, 17.233], [2.873, 4.273, 12.777], [4.728, 9.03, 15.454], [0.129, 0.854, 16.901], [8.751, 7.69, 13.281], [6.655, 3.043, 17.253], [6.722, 9.439, 12.644], [2.685, 1.663, 12.341], [2.171, 6.05, 16.935], [8.93, 3.096, 14.754], [8.207, 9.233, 13.81], [7.374, 8.858, 15.336], [1.937, 9.776, 19.259], [10.287, 4.326, 14.842], [0.351, 8.496, 17.361], [3.679, 8.049, 17.4], [7.885, 0.593, 17.154], [9.492, 10.17, 12.473], [1.694, 8.871, 12.915]]}, "structure_after_r2SCAN": {"cell_angstrom": [10.5, 10.5, 30.0], "elements": "Si O O Si O O O O O O O O O O Si O O O O Si O Si O Si O O O Si O O Si O Si Si O O O O O Si O O Si Si Si Si Si O O O O O O Si Si O O O Si Si Si Si O O O O O O Si Si O O O O O Hf O O Hf Hf O O O Hf Hf O Hf O Hf O O Hf O O O O O O O O O O Hf Hf O Hf O Hf Hf Hf O O Hf O O O O O O O O Hf O O O O O O Hf O O Hf O Hf Hf O Hf O Hf Hf Hf O O O O W O W O O O Ba O O O O O Ba O W O O W O O Ba O Ba", "tags": "011000001100101101111111010100100110011011101011111001101100001100000110122221121212221222111222221221211121111121112211121121211222111122212122111111111111111111111111", "positions_angstrom": [[5.218, 5.362, 7.848], [0.343, 4.612, 12.997], [8.742, 3.464, 9.093], [4.324, 3.213, 5.959], [1.137, 1.319, 5.775], [6.629, 0.207, 5.978], [0.399, 10.289, 7.929], [4.559, 6.758, 7.289], [2.429, 5.323, 9.041], [3.756, 2.434, 14.587], [2.836, 3.386, 5.318], [2.194, 7.564, 6.505], [0.914, 7.79, 9.562], [7.838, 1.337, 8.095], [1.672, 3.861, 8.989], [8.126, 5.964, 9.702], [4.456, 1.588, 6.088], [9.361, 9.379, 9.869], [6.75, 4.596, 11.552], [9.74, 0.048, 11.006], [5.526, 5.431, 9.404], [4.252, 10.005, 9.283], [5.189, 9.41, 10.411], [6.38, 3.007, 11.651], [0.028, 6.51, 5.357], [7.477, 2.256, 12.54], [10.154, 7.907, 7.51], [6.66, 5.83, 10.523], [5.563, 3.87, 5.083], [4.366, 4.037, 7.382], [2.138, 1.339, 10.804], [4.326, 9.26, 6.137], [7.028, 4.199, 5.785], [9.129, 4.975, 8.94], [7.845, 0.423, 14.5], [3.38, 8.829, 8.501], [7.637, 2.713, 5.993], [6.218, 7.179, 11.207], [4.191, 8.367, 12.652], [1.472, 2.885, 6.054], [4.88, 2.728, 12.088], [6.22, 2.62, 14.725], [5.499, 8.553, 11.79], [0.607, 7.782, 6.187], [1.354, 6.282, 9.931], [0.201, 0.11, 6.308], [7.546, 1.944, 14.143], [1.709, 6.224, 11.472], [0.86, 0.338, 10.811], [4.971, 0.335, 16.185], [2.06, 6.381, 14.081], [1.792, 2.91, 7.645], [9.182, 0.542, 5.997], [1.829, 5.357, 12.918], [7.992, 2.091, 9.483], [9.522, 5.233, 7.406], [6.565, 2.4, 10.136], [3.232, 0.625, 9.859], [10.381, 8.952, 8.742], [7.81, 1.194, 6.493], [5.103, 0.162, 6.53], [3.623, 8.076, 7.076], [0.222, 4.988, 9.562], [9.002, 1.357, 10.466], [5.194, 0.178, 8.137], [0.514, 9.245, 5.473], [6.644, 5.122, 7.08], [0.252, 3.848, 5.581], [9.777, 5.136, 5.819], [3.569, 2.738, 13.055], [1.773, 2.83, 10.18], [8.309, 4.967, 5.097], [-0.058, 0.934, 21.024], [5.218, 7.522, 23.098], [5.219, 4.802, 22.914], [1.722, 6.057, 24.496], [1.72, 4.803, 22.914], [5.216, 3.718, 19.351], [8.728, 5.054, 20.785], [5.216, 0.802, 24.487], [6.972, 8.925, 21.281], [3.466, -0.492, 24.852], [3.528, 8.927, 21.136], [6.967, 8.639, 23.384], [-0.032, 3.394, 23.402], [1.716, 2.277, 23.105], [3.492, 7.622, 19.388], [6.965, 1.949, 24.921], [8.715, 0.802, 24.49], [8.718, 2.28, 23.109], [8.614, 9.0, 19.233], [3.478, 2.399, 19.556], [6.964, 0.952, 20.978], [6.967, 7.203, 24.918], [1.712, -0.447, 22.901], [8.722, 4.808, 22.92], [8.715, -0.445, 22.901], [1.72, 7.524, 23.098], [2.042, 9.337, 15.534], [-0.034, 1.948, 24.923], [5.216, -0.449, 22.9], [3.408, 3.645, 21.209], [3.468, 3.392, 23.394], [1.748, -0.188, 20.732], [-0.018, 3.635, 21.241], [5.211, 5.085, 20.805], [3.47, 7.205, 24.916], [1.71, 5.064, 20.79], [6.921, 2.472, 19.583], [-0.05, 2.385, 19.645], [6.997, 6.17, 21.181], [1.644, 3.771, 19.19], [5.219, 6.055, 24.497], [1.643, 6.463, 19.243], [3.453, 6.172, 20.905], [3.47, 0.947, 21.001], [6.965, -0.493, 24.857], [3.471, 4.76, 24.869], [-0.041, 6.181, 21.043], [8.687, 6.502, 19.275], [1.7, 1.285, 19.243], [3.469, 8.64, 23.38], [6.989, 3.658, 21.237], [8.687, 1.227, 19.16], [6.969, 4.76, 24.874], [9.891, 9.02, 14.855], [8.719, 7.526, 23.106], [-0.07, 8.913, 21.194], [8.699, -0.165, 20.786], [5.218, 2.276, 23.102], [-0.024, 4.761, 24.877], [1.715, 0.802, 24.488], [5.197, 1.213, 19.228], [5.205, -0.207, 20.732], [6.985, 7.591, 19.767], [8.74, 3.689, 19.283], [-0.03, 8.642, 23.382], [-0.037, -0.493, 24.857], [8.721, 6.058, 24.502], [-0.047, 7.649, 19.589], [6.968, 3.394, 23.399], [1.042, 3.263, 15.408], [3.466, 1.949, 24.918], [-0.027, 7.204, 24.916], [5.439, 8.994, 19.143], [5.023, 2.086, 16.199], [5.343, 6.485, 19.301], [0.438, 9.226, 16.335], [9.885, 5.39, 15.662], [3.754, 2.769, 17.257], [2.908, 4.188, 12.709], [4.517, 8.285, 15.562], [-0.139, 0.196, 17.046], [8.712, 7.528, 12.962], [6.476, 2.325, 17.242], [6.703, 9.332, 12.568], [2.606, 1.581, 12.318], [2.011, 5.299, 17.032], [8.824, 2.849, 14.646], [8.161, 8.967, 13.749], [7.248, 8.371, 15.135], [1.711, 8.977, 19.239], [10.202, 4.036, 14.663], [0.114, 7.804, 17.352], [3.492, 7.277, 17.417], [7.542, -0.164, 17.284], [9.507, 10.061, 12.466], [1.586, 8.745, 13.045]]}, "run_times": ["melt and quench of 2 cells with the learned potential PET-MAD, 64 runs (168 atoms): 2,217 to 6,016 s each on 4 vCPUs (AMD EPYC, Intel Xeon).", "r²SCAN relaxation, 128 runs (168 atoms): 144 to 1,282 s each on 16 vCPUs (AMD EPYC, Intel Xeon).", "HSE06 single point, 4 runs (168 atoms): 447 to 1,241 s each on 16 vCPUs (AMD EPYC, Intel Xeon)."]}